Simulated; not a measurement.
{"formula": "SnNbF6", "space_group": "C2/m", "property": "Bader charges", "method": {"name": "r²SCAN, with Bader's analysis of the density", "program": "our DFT code", "known_error": "In our tests on over 100 crystals, our DFT code's and VASP's mean charges of an element differed by 0.01 e in the median, and by about 0.3 e at most, in perchlorates, where our DFT code's match a calculation with all the electrons."}, "notes": ["A Bader charge is not an oxidation state: in a salt it's usually smaller, and in an alloy it also counts how the atoms share the space.", "Our own script averages the atoms' charges, and gives any maximum of the density on a bond between two like atoms of a non-metal or metalloid to those atoms.", "The values leave out spin–orbit coupling.", "The remaining notes are on the crystal's structure and ground state.", "r²SCAN can choose the wrong magnetic order, or give one to a crystal that really has none."], "caution": "The crystal's structure or ground state is in some doubt; see the notes after the results.", "structure": {"cell": {"a": 9.498, "b": 6.351, "c": 5.717, "beta": 120}, "sites": [["Sn", "2a", 0, 0, 0], ["Nb", "2d", 0, 0.5, 0.5], ["F", "4i", 0.2653, 0, 0.3929], ["F", "8j", 0.0587, 0.2723, 0.7701]], "relaxed_in": "r²SCAN", "starting_structure": "a calculated one from the Alexandria database"}, "values": {"mean_charges_e": {"Sn": 1.74, "Nb": 2.73, "F": -0.75}, "mean_basin_volumes_Å3": {"Sn": 20.9, "Nb": 10.7, "F": 17.3}}, "ground_state": {"method": "r²SCAN", "program": "our DFT code", "energy_above_hull_meV_per_atom": 100, "magnetic_order": "ferromagnetic", "kind_of_order_is_decided_in_this_method": false}, "notes_on_the_results": {"notes": ["The basins leave out 10% of the cell, where the density is under 0.001 electrons per bohr³.", "The remaining notes are on the crystal's structure and ground state.", "The magnetic order is undecided, since the lowest states are too close to rank with confidence.", "The gap depends on the order: in r²SCAN and on the same k-points, another state, with opposed spins and no net moment, has a gap that is 0.16 eV wider.", "Without a U, the gap in r²SCAN of a compound with moments on an open d shell can be several times too narrow."]}, "run_times": {"this_property": ["Our DFT code, r²SCAN single point with Bader charges (8 atoms, 294 k-points, spin-polarised): 14 s on 16 vCPUs (AMD EPYC)."]}}